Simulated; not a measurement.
{"material": "amorphous SiO₂/largely crystalline HfO₂ with an oxide layer of 75% P and 25% Ge", "family": "dipole layers between amorphous silica and largely crystalline hafnia", "design": {"dopant": "P", "codopant": "Ge", "share": 25}, "added_cations_1e14_per_cm2": {"Ge": 1.81, "P": 5.44}, "method": "Learned potentials made this structure. NEP89 quenched the two films, and PET-MAD relaxed them, and then, with every mass set to 25 u, melted the middle of the stack at 5000 K, held it at 3200 K for 4.5 ps, cooled it to 1400 K in 9 ps and then to 100 K, and relaxed it. r²SCAN at 500 eV (PAW, Γ point, dipole correction) then relaxed it for up to 12 steps, towards 0.12 eV/Å. Atoms tagged 0 stayed where the potentials put them, and those tagged 2 moved as one body. The undoped stacks' and crystalline oxides' values were calculated beforehand in the DFT code, with the same PAW files. A threshold shift is the vacuum step of a blank, which is the same stack with a layer of HfO₂, less this stack's. In trials with P alone, no chain of bonds joined the silica to the hafnia in 3 of 16 cells. The shift of such a cell is that of two separate faces with the oxide between them, and not of a bonded gate stack.", "check_against_measurements": "This method missed its check: for six elements, differences between mean shifts were 0.32 V off, where 0.25 was allowed and predicting no change gives 0.44. That supports a large change's direction, and not its size. The other quantities are unchecked. No measured shift was compared for Ge. No measured shift was compared for P.", "limits": "There is no silicon channel, gate metal or fixed charge, and the layer was put at the interface by hand. The potentials have no explicit long-range electrostatics. PET-MAD's energies favour large dipoles more than r²SCAN's do, so it probably exaggerates differences between layers. The slab's free faces can set its gap. The melt's height is fixed by an assumed volume for each oxide, which the added thickness mostly repeats.", "note": "This is one small glass. Its step scatters from glass to glass by 0.6 to 1.2 V, depending on the layer, so only the mean of many is a prediction. A state's shares are as the DFT code divides it among the atoms, and another division would give other shares.", "zero_of_the_shifts": "The blank only adds HfO₂ to HfO₂, which should shift nothing, yet its vacuum step lies 0.26 ± 0.05 V from that of the stack with no layer, for an unknown cause. So the zero of these shifts is unsure by about that much, and those from the blank were mostly more negative than the measured ones. This layer's mean shift is negative from the blank and positive from the stack with no layer, so the calculation doesn't show which way it moves a threshold.", "threshold_shift_of_all_cells_V": {"mean": -0.185, "standard_error": 0.107, "cells": 119, "mean_from_the_stack_with_no_layer": 0.08}, "r2SCAN": {"vacuum_step_hafnia_less_silica_eV": -1.705, "slab_gap_eV": 4.423, "highest_filled_state_shares": {"O": 0.95, "Si": 0.0, "Hf": 0.04, "Ge": 0.0, "P": 0.0}, "lowest_empty_state_shares": {"O": 0.39, "Si": 0.0, "Hf": 0.61, "Ge": 0.0, "P": 0.0}, "threshold_shift_V": 0.078, "largest_force_left_eV_per_angstrom": 0.111, "dopants": {"Ge": {"effective_coordination_number": 4.42, "oxygen_bond_angstrom": 1.777, "share_of_its_oxygens_on_Si": 0.22, "share_of_its_oxygens_on_Hf": 0.67}, "P": {"effective_coordination_number": 3.92, "oxygen_bond_angstrom": 1.534, "share_of_its_oxygens_on_Si": 0.05, "share_of_its_oxygens_on_Hf": 0.77}}, "Si_O_Si_bridges": 46, "oxygens_on_one_Si": 4, "O_O_bonds": 0}, "structure_from_the_learned_potentials": {"cell_angstrom": [10.5, 10.5, 30.0], "elements": "O O O Si O Si Si Si O O O O O O Si O Si Si O O O O O O Si O Si O O Si Si Si O Si O O O Si Si O O O O O O O O Si O O O Si O Si O O O O O O Si O Si O Si O Si O Si O Si O O O O O O O Hf O O O O O O Hf Hf Hf O Hf O Hf O O Hf O O O O O O O O O O Hf O O Hf O O O O Hf O Hf Hf O O O O Hf O Hf O O Hf O O O Hf Hf O O Hf Hf Hf Hf O Hf Hf O O Hf O O O Ge O O P O O O Ge O P P O O O P O O O P O O O P O", "tags": "101000111111111001111000110001010101111100111011101011100000001001110000112112112122122211111222121211211222112211112222212112211111212222212221111111111111111111111111111", "positions_angstrom": [[5.693, 7.731, 11.355], [4.009, 0.845, 5.75], [1.624, 2.011, 12.508], [4.506, 9.771, 5.864], [3.148, 3.468, 6.217], [2.521, 4.906, 6.813], [3.411, 5.104, 9.799], [9.449, 2.835, 9.27], [4.803, 10.1, 12.141], [10.102, 5.846, 11.065], [1.622, 10.125, 13.643], [9.729, 9.453, 12.77], [1.163, 7.868, 12.186], [8.352, 7.219, 12.306], [4.724, 10.408, 13.706], [4.399, 2.02, 8.11], [7.486, 9.611, 6.056], [4.224, 2.281, 9.766], [3.745, 1.158, 13.89], [3.069, 1.224, 10.33], [7.364, 9.669, 11.85], [7.993, 0.663, 5.914], [10.472, 0.589, 6.299], [8.596, 8.468, 5.642], [5.9, 9.334, 11.278], [7.537, 6.233, 10.049], [9.773, 7.464, 6.197], [3.448, 8.718, 5.153], [9.188, 4.302, 8.327], [2.099, 1.186, 13.862], [3.411, 1.947, 6.812], [8.467, 5.896, 11.353], [0.634, 7.739, 5.308], [1.526, 1.469, 10.926], [2.069, 1.305, 7.47], [1.014, 10.424, 11.14], [2.266, 6.083, 13.817], [8.673, 8.736, 11.794], [1.007, 6.764, 10.988], [8.356, 2.736, 10.444], [2.666, 6.396, 6.105], [0.243, 10.16, 8.695], [9.189, 8.681, 10.232], [3.298, 3.552, 10.118], [2.276, 5.812, 10.702], [9.349, 5.873, 6.125], [5.775, 9.874, 9.763], [0.818, 9.44, 12.427], [1.07, 7.754, 9.711], [8.902, 1.745, 8.193], [5.697, 2.598, 10.573], [9.834, 4.478, 6.838], [4.904, 5.488, 10.301], [7.103, 3.07, 11.404], [0.418, 2.365, 9.989], [1.863, 9.152, 6.993], [10.144, 7.732, 7.774], [6.03, 9.548, 5.283], [9.42, 3.087, 6.033], [0.948, 4.583, 6.987], [9.185, 1.55, 6.593], [3.348, 5.159, 8.171], [5.978, 6.659, 10.164], [7.209, 9.273, 7.619], [2.166, 7.961, 5.879], [7.126, 2.233, 12.801], [10.369, 8.629, 9.105], [7.6, 4.597, 11.908], [1.078, 0.036, 7.355], [4.611, 9.432, 7.462], [5.838, 8.989, 8.417], [5.655, 7.423, 8.805], [1.631, 6.098, 18.797], [3.711, 7.024, 15.758], [1.656, 4.331, 24.794], [5.79, 0.806, 21.165], [5.697, 4.901, 17.406], [4.095, 0.822, 24.844], [2.028, 0.67, 17.182], [8.495, 8.108, 21.302], [1.691, 2.585, 22.838], [1.748, 1.617, 15.373], [1.655, 0.831, 24.791], [6.908, 7.826, 24.795], [2.94, 10.155, 18.795], [5.533, 4.325, 23.321], [0.284, 4.328, 23.319], [8.201, 6.074, 24.419], [0.553, 4.211, 20.875], [9.723, 0.742, 19.195], [5.957, 7.811, 21.22], [2.285, 6.306, 20.768], [5.079, 8.809, 16.681], [4.098, 4.324, 24.845], [5.532, 0.824, 23.322], [9.345, 0.827, 24.847], [6.088, 2.291, 19.037], [1.693, 9.576, 22.837], [3.134, 0.856, 20.948], [9.348, 4.326, 24.844], [1.104, 1.669, 18.792], [0.636, 7.706, 21.141], [9.664, 2.579, 23.029], [4.072, 5.565, 19.751], [9.076, 2.622, 19.543], [8.199, 9.574, 24.42], [9.669, 9.579, 23.031], [4.416, 2.574, 23.031], [6.9, 8.618, 17.586], [3.028, 4.339, 21.501], [6.943, 6.077, 22.836], [9.667, 6.077, 23.026], [3.719, 2.952, 19.735], [7.252, 2.492, 20.589], [5.87, 9.788, 18.999], [9.64, 4.502, 19.382], [8.198, 2.576, 24.422], [4.417, 9.573, 23.029], [6.944, 9.571, 22.838], [6.907, 4.328, 24.792], [1.657, 7.825, 24.788], [4.62, 3.394, 16.671], [1.694, 6.073, 22.832], [2.052, 9.644, 20.615], [9.282, 6.502, 19.575], [4.418, 6.074, 23.029], [0.282, 0.83, 23.321], [0.336, 9.416, 19.378], [8.361, 9.044, 19.026], [8.002, 4.497, 20.732], [6.979, 9.591, 20.736], [1.793, 2.436, 20.729], [9.349, 7.824, 24.841], [0.514, 0.882, 21.156], [0.284, 7.825, 23.316], [5.536, 7.823, 23.322], [2.948, 6.073, 24.417], [2.947, 2.576, 24.42], [4.097, 7.823, 24.845], [7.412, 6.434, 20.825], [2.949, 9.573, 24.419], [6.941, 2.574, 22.839], [6.904, 0.825, 24.792], [4.582, 0.908, 19.356], [0.375, 4.279, 17.748], [8.116, 9.531, 16.243], [7.19, 6.812, 16.575], [9.751, 8.138, 20.01], [6.083, 2.764, 15.485], [8.254, 1.037, 17.697], [4.176, 4.238, 20.464], [3.153, 8.013, 20.797], [2.626, 9.323, 16.275], [10.327, 0.205, 16.836], [6.981, 1.718, 14.454], [1.668, 5.788, 16.257], [1.677, 5.051, 17.659], [3.857, 8.585, 15.819], [2.882, 4.159, 17.671], [5.555, 4.083, 21.128], [8.31, 0.638, 20.692], [8.836, 0.382, 16.451], [3.87, 1.602, 17.36], [6.672, 6.688, 18.866], [6.145, 0.188, 14.402], [6.967, 5.716, 17.632], [8.587, 1.261, 15.173], [4.191, 8.997, 14.363], [8.134, 4.803, 17.87], [2.824, 5.817, 15.124], [3.728, 4.588, 15.281]]}, "structure_after_r2SCAN": {"cell_angstrom": [10.5, 10.5, 30.0], "elements": "O O O Si O Si Si Si O O O O O O Si O Si Si O O O O O O Si O Si O O Si Si Si O Si O O O Si Si O O O O O O O O Si O O O Si O Si O O O O O O Si O Si O Si O Si O Si O Si O O O O O O O Hf O O O O O O Hf Hf Hf O Hf O Hf O O Hf O O O O O O O O O O Hf O O Hf O O O O Hf O Hf Hf O O O O Hf O Hf O O Hf O O O Hf Hf O O Hf Hf Hf Hf O Hf Hf O O Hf O O O Ge O O P O O O Ge O P P O O O P O O O P O O O P O", "tags": "101000111111111001111000110001010101111100111011101011100000001001110000112112112122122211111222121211211222112211112222212112211111212222212221111111111111111111111111111", "positions_angstrom": [[5.646, 7.74, 11.353], [4.009, 0.845, 5.75], [1.556, 2.083, 12.43], [4.506, 9.771, 5.864], [3.148, 3.468, 6.217], [2.521, 4.906, 6.813], [3.395, 5.115, 9.8], [9.422, 2.852, 9.254], [4.738, 10.136, 12.075], [10.086, 5.863, 11.078], [1.537, 10.201, 13.6], [9.675, 9.493, 12.749], [1.115, 7.921, 12.169], [8.329, 7.235, 12.312], [4.596, 10.434, 13.634], [4.399, 2.02, 8.11], [7.486, 9.611, 6.056], [4.193, 2.295, 9.748], [3.646, 1.205, 13.826], [3.032, 1.237, 10.298], [7.311, 9.668, 11.865], [7.993, 0.663, 5.914], [10.472, 0.589, 6.299], [8.596, 8.468, 5.642], [5.859, 9.342, 11.266], [7.516, 6.249, 10.065], [9.773, 7.464, 6.197], [3.448, 8.718, 5.153], [9.188, 4.302, 8.327], [2.003, 1.262, 13.778], [3.411, 1.947, 6.812], [8.451, 5.91, 11.364], [0.634, 7.739, 5.308], [1.486, 1.501, 10.87], [2.069, 1.305, 7.47], [0.965, 10.464, 11.106], [2.188, 6.07, 13.6], [8.629, 8.751, 11.785], [0.99, 6.785, 10.996], [8.325, 2.751, 10.422], [2.666, 6.396, 6.105], [0.243, 10.16, 8.695], [9.156, 8.692, 10.225], [3.263, 3.564, 10.113], [2.259, 5.837, 10.684], [9.349, 5.873, 6.125], [5.778, 9.881, 9.752], [0.755, 9.49, 12.39], [1.046, 7.768, 9.714], [8.902, 1.745, 8.193], [5.662, 2.628, 10.526], [9.834, 4.478, 6.838], [4.891, 5.486, 10.303], [7.058, 3.095, 11.358], [0.396, 2.399, 9.942], [1.863, 9.152, 6.993], [10.144, 7.732, 7.774], [6.03, 9.548, 5.283], [9.42, 3.087, 6.033], [0.948, 4.583, 6.987], [9.185, 1.55, 6.593], [3.348, 5.159, 8.171], [5.955, 6.666, 10.171], [7.209, 9.273, 7.619], [2.166, 7.961, 5.879], [7.017, 2.242, 12.737], [10.346, 8.637, 9.103], [7.587, 4.601, 11.899], [1.078, 0.036, 7.355], [4.611, 9.432, 7.462], [5.838, 8.989, 8.417], [5.655, 7.423, 8.805], [1.338, 6.09, 18.545], [3.49, 7.046, 15.625], [1.416, 4.41, 24.583], [5.566, 0.885, 20.96], [5.446, 4.974, 17.234], [3.855, 0.901, 24.633], [1.829, 0.697, 17.028], [8.262, 8.176, 21.116], [1.451, 2.664, 22.626], [1.615, 1.723, 15.268], [1.415, 0.91, 24.579], [6.667, 7.905, 24.584], [2.73, 10.182, 18.635], [5.292, 4.405, 23.11], [0.044, 4.407, 23.108], [7.96, 6.154, 24.208], [0.344, 4.315, 20.635], [9.523, 0.84, 19.029], [5.729, 7.888, 21.007], [2.002, 6.332, 20.539], [4.85, 8.844, 16.547], [3.857, 4.403, 24.634], [5.292, 0.903, 23.111], [9.105, 0.906, 24.635], [5.878, 2.364, 18.814], [1.453, 9.655, 22.625], [2.901, 0.921, 20.758], [9.108, 4.405, 24.633], [0.918, 1.734, 18.62], [0.382, 7.752, 20.93], [9.424, 2.658, 22.818], [3.8, 5.631, 19.517], [8.854, 2.704, 19.32], [7.959, 9.653, 24.209], [9.429, 9.658, 22.82], [4.176, 2.653, 22.82], [6.694, 8.681, 17.382], [2.807, 4.408, 21.301], [6.702, 6.156, 22.624], [9.427, 6.156, 22.814], [3.517, 3.02, 19.533], [7.03, 2.571, 20.367], [5.673, 9.873, 18.795], [9.421, 4.582, 19.132], [7.958, 2.655, 24.21], [4.177, 9.652, 22.817], [6.703, 9.65, 22.626], [6.667, 4.407, 24.58], [1.417, 7.904, 24.577], [4.428, 3.409, 16.539], [1.453, 6.152, 22.621], [1.82, 9.691, 20.428], [9.039, 6.564, 19.365], [4.177, 6.153, 22.817], [0.041, 0.909, 23.11], [0.097, 9.49, 19.207], [8.127, 9.078, 18.839], [7.785, 4.568, 20.509], [6.763, 9.663, 20.533], [1.591, 2.504, 20.529], [9.109, 7.904, 24.63], [0.281, 0.974, 20.959], [0.044, 7.904, 23.105], [5.295, 7.903, 23.11], [2.708, 6.152, 24.206], [2.707, 2.655, 24.209], [3.857, 7.902, 24.634], [7.177, 6.499, 20.622], [2.708, 9.652, 24.208], [6.701, 2.654, 22.627], [6.664, 0.904, 24.58], [4.37, 0.952, 19.163], [0.103, 4.28, 17.461], [7.977, 9.536, 16.056], [6.933, 6.877, 16.368], [9.505, 8.198, 19.805], [5.915, 2.788, 15.393], [8.054, 1.027, 17.522], [3.939, 4.32, 20.246], [2.88, 8.039, 20.621], [2.405, 9.334, 16.128], [10.164, 0.238, 16.668], [6.827, 1.744, 14.374], [1.458, 5.766, 15.998], [1.417, 5.039, 17.405], [3.64, 8.603, 15.677], [2.619, 4.143, 17.465], [5.323, 4.192, 20.904], [8.088, 0.718, 20.488], [8.677, 0.389, 16.285], [3.68, 1.609, 17.21], [6.436, 6.759, 18.667], [5.997, 0.207, 14.373], [6.717, 5.79, 17.431], [8.446, 1.298, 15.035], [4.006, 9.019, 14.233], [7.888, 4.879, 17.658], [2.676, 5.823, 14.936], [3.586, 4.609, 15.126]]}, "run_times": ["melt and quench of 2 cells with the learned potential PET-MAD, 64 runs (171 atoms): 2,592 to 8,457 s each on 4 vCPUs (AMD EPYC, Intel Xeon).", "r²SCAN relaxation, 127 runs (171 atoms): 116 to 1,870 s each on 16 vCPUs (AMD EPYC, Intel Xeon).", "HSE06 single point, 4 runs (171 atoms): 499 to 594 s each on 16 vCPUs (AMD EPYC)."]}